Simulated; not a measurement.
{"formula": "ScMg4Pd15", "space_group": "P4/mmm", "property": "plasma frequency and Fermi velocity", "method": {"name": "r²SCAN", "program": "The DFT code and BoltzTraP2 26.3.1", "known_error": "In our tests on 28 metals, its plasma frequencies missed the measured ones by 13% in the median and were mostly too high, most of all in the magnets Fe and FeSn, at 1.7 and 2.6 times the measured."}, "notes": ["BoltzTraP2 interpolated the bands from 3125 irreducible k-points. The sums over the Fermi surface are at 300 K, without spin–orbit coupling. The plasma frequency is Drude's, unscreened. All electrons are taken to have one mean free path λ, which isn't calculated. Correlations that make electrons heavier are left out."], "structure": {"cell": {"a": 3.949, "c": 19.638}, "sites": [["Sc", "1a", 0, 0, 0], ["Mg", "2g", 0, 0, 0.202], ["Mg", "2g", 0, 0, 0.4003], ["Pd", "1c", 0.5, 0.5, 0], ["Pd", "2e", 0, 0.5, 0.5], ["Pd", "2h", 0.5, 0.5, 0.2014], ["Pd", "2h", 0.5, 0.5, 0.401], ["Pd", "4i", 0, 0.5, 0.1015], ["Pd", "4i", 0, 0.5, 0.3012]], "relaxed_in": "r²SCAN", "starting_structure": "a calculated one from the Alexandria database"}, "values": {"plasma_frequency_eV": 4.58, "rms_fermi_velocity_1e5_m_per_s": 3.72, "resistivity_times_mean_free_path_1e-16_ohm_m2": 10.7, "lowest_plasma_frequency_eV": 4.02, "highest_plasma_frequency_eV": 4.84, "resistivity_times_mean_free_path_along_best_axis_1e-16_ohm_m2": 9.97, "resistivity_times_mean_free_path_along_worst_axis_1e-16_ohm_m2": 12.5}, "ground_state": {"method": "r²SCAN", "program": "dft", "energy_above_hull_meV_per_atom": 8, "magnetic_order": "none"}, "notes_on_the_results": {"notes": ["The plasma frequency is 4.84 eV in the ab plane and 4.02 along c, with a root mean square of 4.58. On their own k-mesh, these sums have 0.89 states per eV and atom at the Fermi level.", "The resistivity times λ is 9.97 × 10⁻¹⁶ Ω m² in the ab plane and 12.5 along c, with a harmonic mean of 10.7."]}, "run_times": {"this_property": ["r²SCAN single point with band energies, 19 runs (20 atoms, 144 k-points): from 15 s (bands at 84 k-points) to 1.7 min (bands at 320 k-points) on 16 vCPUs, summing to 15 min.", "BoltzTraP2, band interpolation and Boltzmann transport, 6 runs (20 atoms, 15 bands): from 5 s (44 irreducible k-points) to 78 s (3,125 irreducible k-points) on 4 vCPUs (Intel Xeon), summing to 2.0 min.", "Together these used 4.1 vCPU-hours."]}}